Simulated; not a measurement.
{"formula": "Pd2MnSn", "space_group": "P4/mmm", "property": "altermagnetism and spin splitting", "method": {"name": "r²SCAN", "program": "dft", "known_error": "Its classing of a given order agreed with a second analysis for all 137 antiferromagnets in our tests, so it is as sure as the calculated order and structure."}, "notes": ["In the calculated order, spins are opposed in all of the Mn–Mn pairs at 3.44 Å and in none at 4.38 Å. The real crystal's pattern can be another.", "The values leave out spin–orbit coupling.", "The remaining notes are on the crystal's structure and ground state.", "r²SCAN can give a metal moments that are too large, or that the real one lacks, and can choose the wrong order."], "values": {"is_altermagnet": false, "largest_spin_moment_within_a_sphere_μB": 4.28}, "measured": ["Measured on Pd2MnSn (Fm-3m): ordered moment 4.2 μB (for Mn).", "Measured on MnSnPd2 (Fm-3m): ordered moment 4.23 μB (for Mn, magnetic and neutron diffraction study)."], "structure": {"cell": {"a": 4.383, "c": 3.436}, "sites": [["Pd", "2e", 0, 0.5, 0.5], ["Mn", "1a", 0, 0, 0], ["Sn", "1c", 0.5, 0.5, 0]], "relaxed_in": "r²SCAN", "starting_structure": "a calculated one from the Open Quantum Materials Database"}, "ground_state": {"method": "r²SCAN", "program": "dft", "energy_above_hull_meV_per_atom": 49, "magnetic_order": "antiferromagnetic"}, "notes_on_the_results": {"notes": ["It isn't an altermagnet, since a translation takes one spin's atoms to the other's, which makes the two spins' bands the same at every k-point. None of the orders that were searched is one.", "The remaining notes are on the crystal's structure and ground state.", "The crystal lies 49 meV per atom above another structure of this formula, a measured one (COD 1538726) in space group Fm-3m."]}}